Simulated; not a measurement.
{"formula": "Lu5In3", "space_group": "P6_3/mcm", "property": "relaxed structure and ground state", "method": {"name": "r²SCAN0", "program": "dft", "in_general": "The crystal is relaxed with density functional theory in a plane-wave PAW code, using r²SCAN0, a hybrid of r²SCAN with a quarter of exact exchange, with spin. DFT starts from a learned potential's guess (PET-MAD or PET-OMat) where that lies near the starting structure, and from the starting structure too where the guess goes far. A few collinear magnetic orders are tried wherever a moment survives, and the relaxation keeps the starting symmetry unless such an order lowers it. All this is at 0 K, for perfectly ordered crystals, without zero-point energy, spin–orbit coupling, a Hubbard U or long-range dispersion forces. Here r²SCAN relaxes each crystal first and searches its magnetic orders. r²SCAN0 then relaxes it again on a coarser k-mesh, and its energy is corrected to the usual mesh by the change that r²SCAN shows between the two. In HSE06, where we tested it, that leaves an error of about 2 meV per atom in an insulator, and up to 20 in a metal. Where both functionals give a crystal no moments and a gap of over 0.15 eV, and r²SCAN shows that the coarser mesh displaces its structure, that is corrected in the same way."}, "notes": ["r²SCAN0 began from r²SCAN's result, and ran on a coarser k-mesh. Its energy is corrected to the usual mesh by the change that r²SCAN shows between the two, which in a metal leaves it uncertain by 5 to 20 meV per atom."], "values": {"volume_Å3_per_atom": 27.14, "density_g_per_cm3": 9.32, "formation_energy_eV_per_atom": -0.513, "band_gap_eV": 0.0, "magnetic_order": "none"}, "structure": {"cell": {"a": 8.83, "c": 6.432}, "sites": [["Lu", "4d", "1/3", "2/3", 0], ["Lu", "6g", 0.2364, 0, 0.25], ["In", "6g", 0.5983, 0, 0.25]], "relaxed_in": "r²SCAN0", "starting_structure": "a calculated one from the Materials Project", "before_relaxation": {"space_group": "P6_3/mcm", "cell": {"a": 8.863, "c": 6.501}, "sites": [["Lu", "4d", "1/3", "2/3", 0], ["Lu", "6g", 0.2491, 0, 0.25], ["In", "6g", 0.6073, 0, 0.25]]}}, "notes_on_the_results": {"notes": ["Relaxed Lu₅In₃: space group P6_3/mcm, 16 atoms in the primitive cell, 27.14 Å³ per atom, 9.32 g/cm³", "Neighbours: Lu1 has 6 In at 3.14 Å and 8 Lu (2 at 3.22 and 6 at 3.81 Å). Lu2 has 5 In (2 at 3.09, 1 at 3.20 and 2 at 3.53 Å) and 10 Lu (2 at 3.61, 4 at 3.81 and 4 at 3.83 Å). In has 9 Lu at 3.09 to 3.53 Å and 2 In at 3.65 Å.", "Formation energy: −0.513 eV per atom, from hcp Lu (space group P6_3/mmc, ferromagnetic in the lowest state that our search found in r²SCAN0, unlike the real metal) and tetragonal In (space group I4/mmm).", "Magnetism: no moments. No lower state with moments came from a search in r²SCAN.", "r²SCAN had relaxed the crystal to 26.83 Å³ per atom.", "Band gap (r²SCAN0): none, so it is a metal."]}, "run_times": {"this_calculation": ["r²SCAN single point, 10 runs (16 atoms): from 10 s (36 k-points) to 63 s (288 k-points) on 4 vCPUs, summing to 6.8 min.", "r²SCAN single point, 9 runs (spin-polarised, light settings): from 25 s to 2.0 min (both of those: 16 atoms, 96 k-points) on 16 vCPUs, summing to 11 min.", "r²SCAN relaxation (16 atoms, 150 k-points, 5 steps): 23 s on 16 vCPUs (Intel Xeon).", "r²SCAN0 relaxation (16 atoms, 36 k-points, 4 steps): 4.6 min on 32 vCPUs (AMD EPYC).", "Together these used 5.8 vCPU-hours."]}}